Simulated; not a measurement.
{"film": "Ru", "face": "Ru(0001)", "precursor": "RuH2(PF3)4", "co_reactants": ["HCHO"], "about": "A calculated cycle of thermal atomic layer deposition (ALD), in growth on one face of the film itself, so it says nothing of nucleation on another material. Its values are calculated, and use a measurement only where they say so. The precursor and the process may never have been tried, and volatility wasn't calculated. * marks an adsorbed species, (g) a gas and (s) a solid. Formulas show which atoms are joined, and no multiple bonds.", "caveat": "In rev-vdW-DF2's tests of this slab with Cl, CO and an adatom, a finer k-mesh than the energies' moved an energy of adsorption by up to 0.01 eV (0.5%), a wider cell (where the site was the same) by 0.01 eV (0.6%), and more held layers by 0.07 eV (3.3%), where the percentages are of those energies' mean size.", "series": ["Thermal ALD on Ru(0001) with HCHO, in which the metal's precursor changes", "Thermal ALD on Ru(0001) from RuH2(PF3)4, in which the co-reactant changes", "Thermal ALD from RuH2(PF3)4 and HCHO, in which the film or its face changes"], "conditions": "RuH2(PF3)4 at 10 Pa for 2 s, then HCHO at 100 Pa for 10 s, each followed by 5 s in vacuum.", "method": {"slab": "The slab was cut from the crystal at rev-vdW-DF2's lattice (a = 2.711, c = 4.276 Å), and is 6.4 Å thick, with its lowest 50% of atoms held.", "dft": "Plane-wave PAW DFT in our DFT code. Each adsorbed fragment and each step was calculated alone on a slab about 11 to 14 Å wide. Learned potentials proposed poses and paths, and rev-vdW-DF2 gave the structures and the adsorbates' harmonic vibrations. r²SCAN+rVV10, optB88-vdW and RPBE are single points on those. optB88-vdW is close kin to rev-vdW-DF2, so their agreement shows little. RPBE has no dispersion, and can leave a molecule unbound on those structures, which acts as a false barrier to its landing, so its kinetics means little for bulky precursors.", "network": "The steps were listed by rule: the loss of each ligand, the scissions of small fragments, chosen transfers of H and of ligands, and the ways to volatile products. A step outside that list may be faster. A metal complex or silane that any of our cycles doses is taken only in the pose in which it lands, even where a step makes it on the face. Some have a form that is lower by 0.2 to about 2 eV, so such a step can be far too slow. No step here joins C* to C2*, which can matter. ", "rates": "Harmonic transition-state theory, on the adsorbates' own modes less a saddle's lowest, with those under 50 cm⁻¹ raised to that, and ideal gases with their full entropy. There's no tunnelling, and equivalent paths count once. Diffusion and a molecule's landing in its adsorbed state are assumed to have no barrier. An atom joins or leaves a solid, with no barrier, as a bare adatom. On a flat face a lone one usually lies well above the solid, so the last ligand may leave more easily at a real step or island. A metal atom can also do so with one of the face's O, as at a kink, and in a further run with one halogen. Either can give etching, which may or may not be real. Where DFT's layers of a compound film's own elements, or of Al or Zn, gather into islands, atoms also pass straight between those and the solids, which can speed etching as well as growth, though a step's values are a lone adatom's. Other atoms first have to leave theirs.", "simulation": "Our own mean-field rate equations, with 15 sites a nm² and nothing fitted to measurements, ran from the clean face for up to 100 cycles. Residues can go on building up for thousands, so even a growth that isn't marked as still changing may later fall, or stop. By-products never return, one with a metal, Si or B but no C or H leaves no faster than its vapour pressure in that functional allows (where it isn't also a reactant, and the calculated solids and 100 Pa of O2 can make it up; RPBE's is often many powers of ten above the others', and can give false etching), and the face keeps its structure. In a cycle, residues stay on top and block the face, and a solid that their chemical potentials favour is only noted. The precursor was also run by itself, on the steps that all its cycles on this face share, and once more with its metal's carbides, nitrides, oxides and phosphides free to grow and one atomic layer of the film within reach. Any carbon of its own can also become graphite, with no barrier, in a third such run, and in no other. In those three its own O, and its N except on a nitride, are crowded as its other fragments are. No other solid has a surface of its own, so the model can miss the growth of an oxide that ends a real window. The cycles ended sooner only where they repeated exactly, or were very slow to integrate. Any others are marked as still changing if their deposit varied by over 5% plus 0.005 atoms a nm² in the last 30, unless they swing. A swing's mean can depend on the time steps. Bare foreign adatoms that are under 1e-20 a site name no solid, unless the face also holds islands of them, or bare carbon chains.", "crowding": "A fragment's binding weakens as in DFT's layers of it, or of one with the same two or more atoms other than H, and steeply beyond the densest, which a small cell can make too sharp for a large ligand. Any other, and NH3, is raised by the layer's spreading pressure times its van der Waals footprint, and if it's volatile by at most its binding. Any attraction in DFT's layers is left out, unless single atoms gather into islands. A gas with a calculated vapour pressure counts as volatile above 1e-4 Pa, a sharp switch that can itself start or stop the growth. Only this cycle's own layers lend their curves, so another cycle on this face may crowd the same fragment differently. A molecule that may lie on top of the layer takes almost no room, so one that evaporates slowly can pile up past a layer. A metal complex's saddle is raised as its reactants are, and any other by the mean of its two sides. There are no hydrogen bonds between unlike species, so NH3 and H2O are hindered too much. In 5678 of our rev-vdW-DF2 calculations of a fragment or a saddle in a layer of another, made after this rule was chosen, the mean rise was 0.52 eV, and 0.80 eV by this rule, whose mean error was 0.50 eV (77% of the rises' mean size). 40% of those layers were of O, CO, Cl or F, and 75% on pure metals. A full layer can jam, since a step's products need their whole size in it, which can give a false lack of growth. Growth can be very sensitive to those sizes: making one residue 7% smaller cut one cycle's a hundredfold, and giving fragments that differ only in H their own sizes, in place of one, moved some onsets by over 200 K, in several functionals alike. The model also assumes that H crowds only H, that bare metal atoms crowd only each other, that a co-reactant's own O, N, halogen, Si, B, Al or Zn species crowd only each other (but for O beside a halide or oxide precursor), and that all the rest crowd each other. In DFT's layers those groups do crowd each other. The assumption stands in for a real layer's defects and for reactions on top of it, so the groups' amounts can add up to more than a real face holds. One further run has a single group."}, "checks_against_measurements": ["This model missed our pass mark against published processes (70% of each outcome right, and temperatures within 50 K, better than guessing their median and 75% in order). So did an earlier version, whose cases guided its changes. It ran at its own doses, on flat faces, and is fitted to no case, but wasn't built blind to any. Growth counted, self-limited or not, at any temperature that the paper tried, unless one foreign solid stayed favoured. The figures are rev-vdW-DF2's. Its new cases are too few for a pass. Of 6 processes that grew the metal, it grew it in 3, but all of those are just old cases with one more dose. In 6 that grew an oxide or a nitride, it grew no metal, but nothing else either. For 7 precursors, its temperatures of decomposition were a mean 219 K from the published ones (42% of the absolute temperature; +162 K with its sign), or 120 K (23%; +40 K) if their carbon can become graphite, against 85 K for guessing their median. Many of the published ones are only upper bounds, and one is disputed. On the old cases, which are no test of the changes, it grew the metal in 19 of the 24 that did (RPBE in 4, and rev-vdW-DF2 in 2 if every adsorbate crowds every other), and wrongly in 3 of the 11 that didn't. It was off by 78 K (16%; +58 K) in 18 lowest reported temperatures of growth, against 47 K for guessing, and by 267 K (50%; +255 K) in 8 of decomposition, or 126 K (24%; +37 K) with graphite, against 86 K. Temperatures outside 50 to 650 °C count as those ends, and without graphite 9 of the 15 precursors didn't decompose below 650 °C. Most of the processes that grew the metal burn the ligands of Ru, Rh or Ir, and none confirms the model's growth from a chloride, or of a silicide or an aluminide.", "Against the tabulated enthalpies of 26 whole reactions of 12 precursors (halides, carbonyls and RuO₄), for each molecule of precursor, the mean absolute error was 1.57 eV (47% of the mean size) in rev-vdW-DF2, 1.59 (47%) in r²SCAN+rVV10, 1.94 (57%) in optB88-vdW and 1.76 (52%) in RPBE. Every one was too far uphill in every method, so the methods' spread doesn't show this error. VASP repeated three of them in all but RPBE, and was a further 0.05 to 0.36 eV uphill (2% to 13% of the error). In rev-vdW-DF2, 93 differences between them of over 0.3 eV (5.1 on average) were 15% off, and 95% had the right sign. So rev-vdW-DF2 missed our pass mark (0.5 eV and 15%). For 3 that burn two precursors' ligands, the mean absolute error was 5.53 eV (8.9% of the mean size) in rev-vdW-DF2, 4.46 (7.1%) in r²SCAN+rVV10, 5.67 (9.1%) in optB88-vdW and 4.88 (7.8%) in RPBE. So rev-vdW-DF2 missed our pass mark (the same).", "Against 15 barriers of small molecules on Ru, Rh, Ir and NiAl, derived from measurements (three are those of functionals that match molecular beams, one of them RPBE), the mean absolute error was 0.41 eV (46% of the mean size) in rev-vdW-DF2, 0.50 (55%) in r²SCAN+rVV10, 0.35 (39%) in optB88-vdW and 0.16 (18%) in RPBE. On average rev-vdW-DF2 put the 7 from the gas 0.56 eV (77%) too low, the 5 splittings on the surface 0.29 eV (31%) too low and the 3 recombinations 0.28 eV (22%) too high. In rev-vdW-DF2, 29 differences between them of over 0.2 eV (0.87 on average) were 58% off, and 86% had the right sign. So rev-vdW-DF2 missed our pass mark (0.2 eV and 25%, with differences under 50% off and 85% right in sign). RPBE met it. Trends between faces are barely tested. No measured case had a halogen, a precursor or a large ligand, or was on Mo or a silicide.", "Against 9 binding energies of H, O and small molecules on Ru, Rh and Ir, derived from measurements, the mean absolute error was 0.33 eV (29% of the mean size) in rev-vdW-DF2, 0.49 (43%) in r²SCAN+rVV10, 0.33 (29%) in optB88-vdW and 0.29 (25%) in RPBE. In rev-vdW-DF2, all of them were too strong. RPBE's error is mostly that of NH₃ and two alkanes, which it binds too weakly or not at all. In rev-vdW-DF2, 7 differences between them of over 0.2 eV (0.61 on average) were 25% off, and 100% had the right sign. So rev-vdW-DF2 missed our pass mark (0.2 eV and 25%, with differences under 50% off and 85% right in sign). Trends between faces are barely tested. No measured case had a halogen, a precursor or a large ligand, or was on Mo or a compound."], "this_network": {"fragments": 58, "steps": {"with a saddle": 84, "with no saddle on their lowest proposed path": 3, "with an estimated top": 2, "dropped, since a fragment of theirs falls apart by itself": 1}, "layers": 13}, "how_steps_are_given": "Each functional's list is the reaction energy and the barrier (electronic, in eV), and log10 of the rate constant per second at 200, 300 and 400 °C. All are for the bare face, and count from reactants that lie apart, so crowding changes them. A rate is the constant times each reactant's coverage, and a landing's is for one site at its dose's pressure. The bonds and the prefactor are rev-vdW-DF2's, and the prefactor goes with the electronic barrier at 300 °C. The lists of fastest steps rank only scissions, chosen transfers and desorption, and not additions or most other reverse steps, which may be faster.", "cycle": {"simulation": "rev-vdW-DF2's at 75 °C", "outcome": "unlimited growth, with solid C favoured", "its last cycle's balance for each Ru atom, to two figures, without traces but with side reactions, which an endless supply of gas can make huge": "RuH2(PF3)4(g) + 4200 HCHO(g) → Ru(s) + 4 PF3(g) + 4200 CO(g) + 4200 H2(g)", "route": "One closed route along that cycle's net flows, for one unit of Ru. Others run beside it, so its net reaction needn't be the balance. On balance this route takes up no HCHO.", "net": {"reaction": "RuH2(PF3)4(g) → Ru(s) + 4 PF3(g) + H2(g)", "electronic energy, and free energy at 200, 300 and 400 °C with each gas at 1 bar, in eV": {"rev-vdW-DF2": [2.13, -1.07, -1.68, -2.27], "r²SCAN+rVV10": [3.19, -0.01, -0.61, -1.21], "optB88-vdW": [2.1, -1.1, -1.7, -2.29], "RPBE": [1.66, -1.54, -2.14, -2.73]}, "agreement": "The functionals agree on the sign at 300 °C, where they differ by up to 1.53 eV, or 100% of its mean size.", "by_other_methods": {"about": "Enthalpy at 298 K, partly from measurement. The gases and the solid's free atoms are in each method, in Gaussians, with rev-vdW-DF2's vibrations. The atoms condense by their elements' measured enthalpies of sublimation (CRC Handbook, 2000), and a compound forms from its elements in rev-vdW-DF2. It has no spin–orbit coupling, whose lowering of a heavy atom would put deposition further downhill. No rate or simulation uses it. Against the tabulated enthalpies of 12 reductions of gaseous halides and oxides by H₂, the mean absolute error was 0.46 eV (20% of the mean size) in ωB97M-V, 0.55 (23%) in ωB97M(2) and 0.35 (15%) in CCSD(T). So ωB97M-V missed our pass mark (0.5 eV and 15%). On the 26 reactions by which the slabs' methods were checked, the mean absolute error was 0.72 eV (21% of the mean size) in ωB97M-V, 0.85 (25%) in ωB97M(2) and 0.32 (9.4%) in CCSD(T). On the 3 that burn ligands, the mean absolute error was 1.68 eV (2.7% of the mean size) in ωB97M-V, 1.68 (2.7%) in ωB97M(2) and 0.32 (2.1%) in CCSD(T) (on the 1 that gave a value). No scored case had Rh or Ir.", "enthalpy_at_25_°C_eV": {"CCSD(T)": 2.31, "ωB97M-V": 1.9, "ωB97M(2)": 2.57}}}, "doses": [{"dose": "RuH2(PF3)4", "sum": "RuH2(PF3)4(g) → Ru(s) + 4 PF3(g) + 2 H*", "steps": [{"step": "RuH2(PF3)4(g) → RuH2(PF3)4*", "rev-vdW-DF2": [-0.66, 0.0, 3.6, 3.5, 3.5], "r²SCAN+rVV10": [-1.07, 0.0, 3.6, 3.5, 3.5], "optB88-vdW": [-0.89, 0.0, 3.6, 3.5, 3.5], "RPBE": [0.8, 0.8, -10.3, -8.6, -7.4]}, {"step": "RuH2(PF3)4* → RuH2(PF3)3* + PF3*", "note": "Its lowest proposed path had no saddle. Any further barrier is the height of a pose on that path over the lowest one. In DFT further bonds parted beyond its top.", "rev-vdW-DF2": [-3.24, 0.0, 13.0, 13.1, 13.1], "r²SCAN+rVV10": [-3.52, 0.0, 13.0, 13.1, 13.1], "optB88-vdW": [-3.0, 0.0, 13.0, 13.1, 13.1], "RPBE": [-2.78, 0.0, 13.0, 13.1, 13.1], "log10_prefactor": 13.1}, {"step": "RuH2(PF3)3* → RuH(PF3)3* + H*", "rev-vdW-DF2": [-0.18, 0.13, 11.6, 11.8, 12.0], "r²SCAN+rVV10": [-0.2, 0.14, 11.5, 11.8, 12.0], "optB88-vdW": [-0.19, 0.1, 11.9, 12.1, 12.3], "RPBE": [-0.15, 0.18, 11.0, 11.4, 11.7], "bonds_at_the_saddle": "Ru–H 2.34 Å", "log10_prefactor": 13.0}, {"step": "RuH(PF3)3* → Ru(PF3)3* + H*", "rev-vdW-DF2": [-0.15, 0.12, 11.4, 11.6, 11.8], "r²SCAN+rVV10": [-0.17, 0.12, 11.4, 11.6, 11.8], "optB88-vdW": [-0.15, 0.12, 11.4, 11.6, 11.8], "RPBE": [-0.12, 0.19, 10.6, 11.0, 11.2], "bonds_at_the_saddle": "Ru–H 2.39 Å", "log10_prefactor": 12.7}, {"step": "Ru(PF3)3* → Ru(PF3)2* + PF3*", "rev-vdW-DF2": [-0.15, 0.42, 8.2, 8.9, 9.5], "r²SCAN+rVV10": [-0.29, 0.38, 8.6, 9.3, 9.8], "optB88-vdW": [-0.1, 0.4, 8.3, 9.0, 9.6], "RPBE": [0.03, 0.57, 6.5, 7.5, 8.3], "bonds_at_the_saddle": "Ru–P 3.30 Å", "log10_prefactor": 12.6}, {"step": "Ru(PF3)2* → Ru(PF3)* + PF3*", "rev-vdW-DF2": [-0.6, 8.4, 9.1, 9.6], "r²SCAN+rVV10": [-0.61, 0.47, 7.4, 8.3, 8.9], "optB88-vdW": [-0.58, 0.35, 8.8, 9.4, 9.9], "RPBE": [-0.52, 0.31, 9.1, 9.7, 10.1], "bonds_at_the_saddle": "Ru–P 3.33 Å", "log10_prefactor": 12.5}, {"step": "Ru(PF3)* → Ru* + PF3*", "rev-vdW-DF2": [-0.04, 0.44, 8.1, 8.9, 9.5], "r²SCAN+rVV10": [0.0, 0.52, 7.3, 8.3, 8.9], "optB88-vdW": [-0.04, 0.46, 7.9, 8.8, 9.4], "RPBE": [-0.13, 0.47, 7.9, 8.7, 9.3], "bonds_at_the_saddle": "Ru–F 3.34 Å", "log10_prefactor": 12.8}, {"step": "PF3* → PF3(g)", "times": "4", "rev-vdW-DF2": [1.81, 1.81, -1.8, 1.3, 3.5], "r²SCAN+rVV10": [2.24, 2.24, -6.4, -2.5, 0.3], "optB88-vdW": [1.8, 1.8, -1.7, 1.5, 3.6], "RPBE": [1.21, 1.21, 4.6, 6.6, 8.0], "log10_prefactor": 17.2}, {"step": "Ru* → Ru(s)", "reaction_energy_eV": {"rev-vdW-DF2": -1.34, "r²SCAN+rVV10": -1.37, "optB88-vdW": -1.26, "RPBE": -1.24}}]}, {"dose": "HCHO", "sum": "2 H* → H2(g)", "steps": [{"step": "2 H* → H2*, with no saddle by assumption", "note": "Many starts of H2* fell apart as they relaxed on the learned potential PET-MAD, so the simulation lets it split and rejoin with no saddle, beside any path that has one. DFT didn't test that.", "reaction_energy_eV": {"rev-vdW-DF2": 0.71, "r²SCAN+rVV10": 0.77, "optB88-vdW": 0.67, "RPBE": 0.66}}, {"step": "H2* → H2(g)", "rev-vdW-DF2": [0.52, 0.52, 9.1, 9.9, 10.5], "r²SCAN+rVV10": [0.69, 0.69, 7.3, 8.5, 9.3], "optB88-vdW": [0.44, 0.44, 9.9, 10.6, 11.1], "RPBE": [0.28, 0.28, 11.6, 12.0, 12.3], "log10_prefactor": 14.5}]}]}, "competing_reactions": {"fastest_steps_of_each_reactant_and_ligand": {"RuH2(PF3)4*": [{"step": "RuH2(PF3)4* → RuH(PF3)4* + H*", "rev-vdW-DF2": [-2.07, 0.0, 13.0, 13.1, 13.1], "r²SCAN+rVV10": [-2.5, 0.0, 13.0, 13.1, 13.1], "optB88-vdW": [-1.78, 0.0, 13.0, 13.1, 13.1], "RPBE": [-0.87, 0.0, 12.3, 12.1, 11.9], "bonds_at_the_saddle": "Ru–H 2.78 Å", "log10_prefactor": 13.1}, {"step": "RuH2(PF3)4* → RuH2(PF3)3* + PF3*", "values": "as above"}, {"step": "RuH2(PF3)4* + H* → RuH(PF3)4* + H2*", "note": "Its top isn't a converged saddle, but is held where a learned potential's was.", "rev-vdW-DF2": [-1.35, 0.0, 13.0, 13.1, 13.1], "r²SCAN+rVV10": [-1.73, 0.0, 13.0, 13.1, 13.1], "optB88-vdW": [-1.12, 0.0, 13.0, 13.1, 13.1], "RPBE": [-0.22, 0.59, 6.2, 7.3, 8.0], "log10_prefactor": 13.1}, {"step": "RuH2(PF3)4* → RuH2(PF3)4(g)", "rev-vdW-DF2": [0.66, 0.66, 11.3, 12.4, 13.1], "r²SCAN+rVV10": [1.07, 1.07, 7.0, 8.8, 10.1], "optB88-vdW": [0.89, 0.89, 8.9, 10.4, 11.4], "RPBE": [-0.8, 0.0, 13.0, 13.1, 13.1], "log10_prefactor": 18.2}], "HCHO*": [{"step": "HCHO* → HCO* + H*", "rev-vdW-DF2": [-0.42, 0.13, 13.0, 13.1, 13.1], "r²SCAN+rVV10": [-0.5, 0.1, 13.0, 13.1, 13.1], "optB88-vdW": [-0.33, 0.21, 12.5, 12.7, 12.8], "RPBE": [-0.37, 0.14, 13.0, 13.1, 13.1], "bonds_at_the_saddle": "C–H 1.52 Å", "log10_prefactor": 14.2}, {"step": "HCHO* → CH2* + O*", "rev-vdW-DF2": [-1.17, 0.83, 5.0, 6.5, 7.6], "r²SCAN+rVV10": [-1.35, 0.89, 4.5, 6.0, 7.2], "optB88-vdW": [-1.08, 0.82, 5.2, 6.7, 7.7], "RPBE": [-1.02, 0.85, 4.9, 6.4, 7.5], "bonds_at_the_saddle": "C–O 2.03 Å", "log10_prefactor": 13.8}, {"step": "HCHO* → HCHO(g)", "rev-vdW-DF2": [1.39, 1.39, 3.1, 5.5, 7.2], "r²SCAN+rVV10": [1.61, 1.61, 0.8, 3.6, 5.6], "optB88-vdW": [1.36, 1.36, 3.5, 5.8, 7.4], "RPBE": [0.59, 0.59, 11.7, 12.6, 13.1], "log10_prefactor": 17.8}], "PF3*": [{"step": "PF3* → PF2* + F*", "rev-vdW-DF2": [-0.05, 0.91, 3.2, 4.9, 6.1], "r²SCAN+rVV10": [-0.09, 0.92, 3.1, 4.8, 5.9], "optB88-vdW": [-0.01, 0.94, 2.9, 4.6, 5.8], "RPBE": [0.13, 1.07, 1.5, 3.5, 4.9], "bonds_at_the_saddle": "F–P 2.11 Å", "log10_prefactor": 12.9}, {"step": "PF3* → PF3(g)", "values": "as above"}]}, "the_precursor_alone": {"about": "One dose and purge of the precursor on the clean face at 400 °C, in rev-vdW-DF2's simulation.", "gases_given_off_less_taken_up_per_nm2": {"PF3(g)": 27, "HF(g)": 16, "RuH2(PF3)4(g)": -8.2, "H2(g)": 0.45}, "left_on_each_nm2": {"PF*": 3.3, "P*": 3.0}, "one_of_its_routes": "RuH2(PF3)4(g) → Ru(s) + 10/3 PF3(g) + 2 HF(g) + 2/3 P*", "steps": [{"step": "RuH2(PF3)4(g) → RuH2(PF3)4*", "values": "as above"}, {"step": "RuH2(PF3)4* → RuH(PF3)4* + H*", "values": "as above"}, {"step": "RuH(PF3)4* → RuH(PF3)3* + PF3*", "note": "Its top isn't a converged saddle, but is held where a learned potential's was.", "rev-vdW-DF2": [-1.35, 0.0, 13.0, 13.1, 13.1], "r²SCAN+rVV10": [-1.23, 0.0, 13.0, 13.1, 13.1], "optB88-vdW": [-1.4, 0.0, 13.0, 13.1, 13.1], "RPBE": [-2.05, 0.0, 13.0, 13.1, 13.1], "log10_prefactor": 13.1}, {"step": "RuH(PF3)3* → Ru(PF3)3* + H*", "values": "as above"}, {"step": "Ru(PF3)3* → Ru(PF3)2* + PF3*", "values": "as above"}, {"step": "Ru(PF3)2* → Ru(PF3)* + PF3*", "values": "as above"}, {"step": "Ru(PF3)* → Ru* + PF3*", "values": "as above"}, {"step": "PF3* → PF2* + F*", "times": "2/3", "values": "as above"}, {"step": "PF3* → PF3(g)", "times": "10/3", "values": "as above"}, {"step": "PF2* → PF* + F*", "times": "2/3", "rev-vdW-DF2": [-0.2, 0.62, 6.5, 7.6, 8.4], "r²SCAN+rVV10": [-0.28, 0.7, 5.6, 6.9, 7.8], "optB88-vdW": [-0.19, 0.62, 6.5, 7.7, 8.5], "RPBE": [-0.06, 0.73, 5.4, 6.7, 7.6], "bonds_at_the_saddle": "P–F 2.14 Å", "log10_prefactor": 13.1}, {"step": "PF* → F* + P*", "times": "2/3", "rev-vdW-DF2": [0.04, 0.87, 4.0, 5.6, 6.7], "r²SCAN+rVV10": [-0.04, 0.96, 3.0, 4.8, 6.0], "optB88-vdW": [-0.01, 0.82, 4.6, 6.1, 7.1], "RPBE": [0.21, 0.98, 2.9, 4.7, 5.9], "bonds_at_the_saddle": "F–P 2.16 Å", "log10_prefactor": 13.3}, {"step": "F* + H* → HF*", "times": "2", "rev-vdW-DF2": [0.79, 1.14, 1.8, 3.9, 5.3], "r²SCAN+rVV10": [0.95, 1.31, 0.1, 2.4, 4.1], "optB88-vdW": [0.78, 1.16, 1.6, 3.7, 5.2], "RPBE": [0.57, 1.05, 2.9, 4.7, 6.1], "bonds_at_the_saddle": "F–H 1.29 Å", "log10_prefactor": 13.9}, {"step": "HF* → HF(g)", "times": "2", "rev-vdW-DF2": [0.22, 0.22, 11.9, 12.2, 12.3], "r²SCAN+rVV10": [0.33, 0.33, 10.7, 11.2, 11.5], "optB88-vdW": [0.23, 0.23, 11.7, 12.0, 12.2], "RPBE": [-0.04, 0.0, 13.0, 13.1, 13.1], "log10_prefactor": 14.1}, {"step": "Ru* → Ru(s)", "values": "as above"}]}, "by_thermodynamics": {"about": "Each reactant's most favourable overall reaction by itself or with the film, whatever its rate, among the calculated solids and this network's gases, by rev-vdW-DF2's free energy at 300 °C.", "RuH2(PF3)4": {"reaction": "1/3 Ru(s) + RuH2(PF3)4(g) → 2/3 Ru2P(s) + 10/3 PF3(g) + 2 HF(g)", "electronic energy, and free energy at 200, 300 and 400 °C with each gas at 1 bar, in eV": {"rev-vdW-DF2": [2.17, -1.15, -1.81, -2.45], "r²SCAN+rVV10": [3.14, -0.18, -0.83, -1.48], "optB88-vdW": [2.32, -1.0, -1.65, -2.3], "RPBE": [1.67, -1.65, -2.3, -2.95]}, "agreement": "The functionals agree on the sign at 300 °C, where they differ by up to 1.47 eV, or 89% of its mean size."}, "HCHO": {"reaction": "HCHO(g) → 1/2 CO2(g) + 1/2 CH4(g)", "electronic energy, and free energy at 200, 300 and 400 °C with each gas at 1 bar, in eV": {"rev-vdW-DF2": [-1.35, -1.21, -1.19, -1.17], "r²SCAN+rVV10": [-1.45, -1.31, -1.29, -1.28], "optB88-vdW": [-1.33, -1.19, -1.17, -1.15], "RPBE": [-1.36, -1.22, -1.21, -1.19]}, "agreement": "The functionals agree on the sign at 300 °C, where they differ by up to 0.12 eV, or 10% of its mean size."}}, "decomposition_in_the_gas": {"method": "Single points in Gaussian bases in our DFT code, on PBE0-D3(BJ) structures, for the single steps that a search with the learned potential OrbMol-v2 found likeliest. Saddles have transition-state theory's rates, and bonds that break without one a ceiling, from rejoining at every collision. The rates are for 10 Pa of the vapour in 100 Pa of N2, and are forward ones alone, so less is lost where the products rejoin. Surfaces, chains and routes of several steps aren't counted, and can be far faster. Against 5 measured rates of silanes' and aluminium alkyls' eliminations at high pressure, the rates were off by a mean factor of 18.1 in ωB97M-V, 19.8 in PBE0-D3(BJ) and 86.0 in r²SCAN-D4. As free-energy barriers, in ωB97M-V, 8 differences between them of over 0.2 eV (0.68 on average) were 29% off, and 100% had the right sign. So ωB97M-V missed our pass mark (tenfold, with differences under 50% off and 85% right in sign). No transition metal's rate was checked, nor the slowing at low pressure. These rates aren't in the simulation.", "RuH2(PF3)4": {"fastest_at_400_°C": "RuH2(PF3)4 → RuH2(PF3)3 + PF3", "log10 of a ceiling on the calculated channels' forward rate per second at 200, 300 and 400 °C": {"ωB97M-V": [-0.7, 2.8, 5.2], "PBE0-D3(BJ)": [-0.5, 2.6, 4.9], "r²SCAN-D4": [-0.1, 2.9, 5.0], "ωB97M(2)": [-1.4, 1.9, 4.3], "CCSD(T)": [-1.1, 2.2, 4.7]}}, "HCHO": {"fastest_at_400_°C": "HCHO → CO + H2", "log10 of the calculated channels' forward rate per second at 200, 300 and 400 °C": {"ωB97M-V": [-27.2, -20.6, -16.0], "PBE0-D3(BJ)": [-26.6, -20.1, -15.5], "r²SCAN-D4": [-25.1, -18.9, -14.5], "ωB97M(2)": [-28.1, -21.3, -16.5], "CCSD(T)": [-27.1, -20.5, -15.9]}}}}, "simulated_growth": {"about": "Simulated every 25 °C. Growth is the metal's atoms a nm² in the last cycle, and counts from 0.15. It's unlimited, as in chemical vapour deposition, if it's over 30 or if a dose of the precursor by itself still deposits over a quarter as much after 200 to 1,900 s of it, on the shared steps, which lack any traps or routes that this cycle's add. That deposit may then still be changing, by tenfold or more. What one reactant deposits otherwise is named at about that share, and etching is a net loss of the metal. Such rates assume an endless supply of gas. Self-limited growth needn't be saturated, since the cycle may clear the residues that stop a reactant by itself. A window is where growth is self-limited, the metal's share of the deposit is within 9 at.% of the film's, the precursor doesn't go on depositing with its residues, and no foreign solid is named. One is named only if it's favoured at the end of every dose (in unlimited growth, of the precursor's), among the elements and the incomplete set of compounds, nearly all binary, that were calculated. The face also has to hold over one atom a nm² of each of its foreign elements, even if only in whole ligands, so a solid may be favoured within a window too. Of several, the one that gains most for each of its atoms is named, though another may be more stable. All four functionals put every checked deposition from a halide, a carbonyl or RuO4 too far uphill, by about half of its enthalpy's mean size, so a lack of growth, or etching, may be false even where they agree.", "rev-vdW-DF2": {"outcomes": {"50 °C": "no growth of Ru", "75 to 275 °C": "unlimited growth, with solid C favoured", "300 to 350 °C": "no growth of Ru, with solid C favoured", "375 to 425 °C": "unlimited growth, with solid C favoured", "450 to 650 °C": "unlimited growth"}, "°C": [100, 150, 200, 250, 300, 350, 400], "Ru in a cycle": [0.26, 0.33, 0.34, 0, 0, 0.8], "Ru from the precursor alone": [0.27, 0.31, 0.28, 0.34, 0.41, 0.49, 0.59], "still_changing_in_the_last_cycle": "275 and 600 to 650 °C", "at_50_°C_where_the_cycles_give_no_growth": {"left_on_each_nm2": {"CO*": 12, "H*": 9.5, "PF*": 0.26}}}, "r²SCAN+rVV10": {"outcomes": {"50 to 75 °C": "no growth of Ru", "100 to 225 °C": "unlimited growth, with solid C favoured", "250 to 275 °C": "unlimited growth", "300 to 325 °C": "unlimited growth, with solid C favoured", "350 °C": "no growth of Ru, with solid C favoured", "375 °C": "no growth of Ru, with solid C favoured; the precursor by itself deposits more if its residues can form Ru2P", "400 to 425 °C": "no growth of Ru, with solid RuP favoured; the precursor by itself deposits more if its residues can form Ru2P", "450 to 500 °C": "unlimited growth, with solid Ru2P favoured; the precursor by itself deposits more if its residues can form Ru2P", "525 to 550 °C": "unlimited growth; the precursor by itself deposits more if its residues can form Ru2P", "575 to 650 °C": "unlimited growth, with solid Ru2P favoured; the precursor by itself deposits more if its residues can form Ru2P"}, "°C": [100, 150, 200, 250, 300, 350, 400], "Ru in a cycle": [0.21, 0.43, 0.53, 0.54, 0, 0], "Ru from the precursor alone": [0.29, 0.25, 0.3, 0.35, 0.43, 0.5, 0.47], "the same if its residues can form solids": [0.29, 0.25, 0.3, 0.35, 0.43, 0.52, 0.78], "still_changing_in_the_last_cycle": "275 to 325 °C", "at_75_°C_where_the_cycles_give_no_growth": {"left_on_each_nm2": {"H*": 13, "CO*": 11, "PF*": 0.42}, "most_limiting_step": "CO* → CO(g), in the dose and purge of HCHO. Its barrier on the bare face is 2.22 eV. Made ten times faster both ways, it raises the growth a few cycles later from 3.7e-06 to 0.19, the most of 16 tried that pile up no residue. Over the last 20 of 200 more cycles the mean growth is 0.19 with that haste, and 3.5e-06 without."}}, "optB88-vdW": {"outcomes": {"50 °C": "no growth of Ru", "75 to 225 °C": "unlimited growth, with solid C favoured", "250 °C": "no growth of Ru, with solid C favoured", "275 °C": "no growth of Ru", "300 °C": "no growth of Ru, with solid RuP favoured", "325 °C": "no growth of Ru, with solid C favoured", "350 to 425 °C": "unlimited growth, with solid C favoured", "450 to 650 °C": "unlimited growth"}, "°C": [100, 150, 200, 250, 300, 350, 400], "Ru in a cycle": [0.33, 0.45, 0.45, 0.011, 0, 0.34, 0.92], "Ru from the precursor alone": [0.34, 0.36, 0.31, 0.35, 0.43, 0.44, 0.36], "still_changing_in_the_last_cycle": "250 and 575 to 650 °C", "earlier_cycles_that_did_grow_where_the_last_doesn't,_if_ten_or_more": {"250 °C": 46}, "at_50_°C_where_the_cycles_give_no_growth": {"left_on_each_nm2": {"CO*": 12, "H*": 3.9, "PF*": 0.077}, "most_limiting_step": "CO* → CO(g), in the dose and purge of HCHO. Its barrier on the bare face is 1.99 eV. Made ten times faster both ways, it raises the growth a few cycles later from 0.0013 to 0.16, the most of 12 tried that pile up no residue. Over the last 20 of 200 more cycles the mean growth is 0.16 with that haste, and 0.0013 without."}}, "RPBE": {"outcomes": {"50 °C": "no growth of Ru", "75 to 125 °C": "no growth of Ru, with solid C favoured", "150 to 225 °C": "no growth of Ru", "250 to 650 °C": "no growth of Ru, with solid C favoured"}, "°C": [100, 150, 200, 250, 300, 350, 400], "Ru in a cycle": [0, 0, 0, 0, 0, 0, 0], "Ru from the precursor alone": [0, 0, 0, 0, 0, 0, 0], "at_400_°C_where_the_cycles_give_no_growth": {"left_on_each_nm2": {"C*": 3.9, "O*": 1.2, "C2*": 0.053}, "most_limiting_step": "RuH2(PF3)4* → RuH2(PF3)3* + PF3*, in the dose and purge of RuH2(PF3)4. Its barrier on the bare face is 0.00 eV. Made ten times faster both ways, it raises the growth a few cycles later from 2.4e-07 to 4.4e-07, the most of 38 tried that pile up no residue. Over the last 20 of 200 more cycles the mean growth is 4.4e-07 with that haste, and 2.4e-07 without."}}, "rev-vdW-DF2, if every adsorbate crowds every other": {"50 °C": "no growth of Ru", "75 to 150 °C": "unlimited growth", "175 to 200 °C": "unlimited growth, with solid C favoured", "225 to 325 °C": "unlimited growth", "350 °C": "no growth of Ru", "375 °C": "unlimited growth", "400 to 650 °C": "unlimited growth, with solid C favoured"}}, "one_simulated_cycle": {"about": "Cycle 100 of rev-vdW-DF2's simulation at 75 °C, on each nm². Only the largest amounts are given.", "doses": [{"dose": "RuH2(PF3)4", "gases_given_off_less_taken_up": {"H2(g)": 0.82, "PF3(g)": 0.62, "RuH2(PF3)4(g)": -0.15}, "left_after_its_purge": {"CO*": 9.3, "H*": 4.0, "PF*": 1.9}}, {"dose": "HCHO", "gases_given_off_less_taken_up": {"HCHO(g)": -650, "CO(g)": 650, "H2(g)": 650}, "left_after_its_purge": {"CO*": 9.3, "H*": 5.3, "PF*": 1.9}}]}, "simulated_window_up_to_400_°C": {"rev-vdW-DF2": "none", "r²SCAN+rVV10": "none", "optB88-vdW": "none", "RPBE": "none", "agreement": "No functional has one.", "rev-vdW-DF2, if every adsorbate crowds every other": "none"}}